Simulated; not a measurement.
{"formula": "FeNi6Pt12", "space_group": "R-3", "property": "orbital make-up of the electronic states", "method": {"name": "r²SCAN, with Löwdin's projections of the states", "program": "our DFT code", "known_error": "In our tests on 61 crystals, our DFT code and VASP agreed within 0.05 eV on a centre and 1 point on a share nine times in ten, but another choice of orbitals often changes a share by 10 to 60% of itself, and typically moves a centre by 0.1 eV, or by 0.3 for an early metal's d and 0.7 for a metal's p."}, "notes": ["Our DFT code projects the states on free atoms' orbitals, made orthogonal by Löwdin's method, and our own script averages over energy, so counts and shares are approximate.", "A shell's centre is the mean energy of the middle 80% of its filled states, over all its element's atoms, and its marks are the means around their 10% and 90% points. Its count includes its share of the bonds, so a formally empty shell has one too.", "Energies are from the Fermi level, and states are counted down to −12 eV. A shell may have gaps between its marks, so its centre is a mean and needn't be a level. Weight in a distant band can pull a mark far out, and the centre too.", "Densities of states are of both spins, and are converged to about 5%, except beside narrow peaks and in dips. Those at the Fermi level are averaged over about 0.1 eV, so beside a steep edge they take in its tail.", "The rest of the states lies in shells that aren't named, such as most elements' outer s, or in no orbital, as between the atoms. Most metals' empty p shells aren't projected on, so their neighbours' counts and shares take in part of that weight.", "These states are calculated without spin–orbit coupling, which would split Pt 5d.", "The remaining notes are on the crystal's structure and ground state.", "r²SCAN puts the magnetic metals Cr, Fe and Co too low in energy beside many of their compounds, so one that has been made can seem unstable, most of all where that element is among its competing phases.", "r²SCAN can give a metal moments that are too large, or that the real one lacks, and can choose the wrong order."], "structure": {"cell": {"a": 11.732, "c": 6.652}, "sites": [["Fe", "3a", 0, 0, 0], ["Ni", "18f", 0.0358, 0.2837, 0.3327], ["Pt", "18f", 0.0119, 0.14, 0.6665], ["Pt", "18f", 0.0672, 0.5616, 0.6686]], "relaxed_in": "r²SCAN", "starting_structure": "a calculated one from the Alexandria database"}, "values": {"filled_shells": {"Fe 3d": {"electrons_per_atom": 6.4, "centre_eV": -3.79, "lower_mark_eV": -6.1, "upper_mark_eV": -1.1}, "Ni 3d": {"electrons_per_atom": 8.7, "centre_eV": -2.12, "lower_mark_eV": -4.3, "upper_mark_eV": -0.6}, "Pt 5d": {"electrons_per_atom": 9.0, "centre_eV": -3.61, "lower_mark_eV": -6.1, "upper_mark_eV": -0.9}}, "states_at_the_fermi_level_per_eV_per_atom": 0.91, "mean_states_per_eV_per_atom_in_ranges_from_the_fermi_level": {"−1.5 to 0 eV": 1.42, "−0.3 to 0 eV": 1.05, "0 to 0.3 eV": 0.85, "0 to 1.5 eV": 0.67}, "shares_at_the_fermi_level_percent": {"Pt 5d": 49, "Ni 3d": 40, "Fe 3d": 3, "the rest": 9}, "states_at_the_fermi_level_per_eV_per_atom_of_its_element": {"Fe 3d": 0.5, "Ni 3d": 1.15, "Pt 5d": 0.71}}, "ground_state": {"method": "r²SCAN", "program": "our DFT code", "energy_above_hull_meV_per_atom": 49, "magnetic_order": "ferromagnetic"}, "notes_on_the_results": {"notes": ["Within 1.5 eV of the Fermi level the density of states, per eV and atom and averaged over about 0.1 eV, is highest (1.87) at −1.25 eV. Within 1.5 eV of the Fermi level it is lowest (0.33) at the upper end of that range."]}, "run_times": {"this_property": ["Our DFT code, r²SCAN single point with density of states (19 atoms, 7×7×7 k-mesh, 12×12×12 k-mesh for the density of states, spin-polarised): 3.4 min on 16 vCPUs (AMD EPYC)."]}}